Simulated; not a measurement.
{"film": "amorphous Ga–Zn oxide (Ga:Zn = 2:1)", "defect": "one added H", "series": "Added H atoms in amorphous Ga–Zn oxide (Ga:Zn = 2:1), from site to site", "method": "Plane-wave PAW DFT in our DFT code, at the one k-point (¼, ¼, ¼) and at the film's own fixed lattice. r²SCAN found the structures, with the middle of a smooth cutoff at 330 eV in the searches and then at 540 eV. HSE06, DD-PBE0 and HISS are single points at those structures, at 510 eV. DD-PBE0 has 1/ε∞ = 0.313 of exact exchange, by the film's calculated ε∞, and HISS is a double range-separated hybrid. An even number of electrons was relaxed without spin, and then tested for a lower magnetic state in r²SCAN, but in the hybrids only at saddles with a narrow gap. \"HSE06, relaxed\" is no single point, but has each structure converged again in HSE06. At each charge DFT relaxed starting structures about the site, and for a full shell that stayed there a learned potential proposed more. The lowest form at the site was taken, which needn't be the lowest in the cell. Where hops were searched, it then settled, step by step, into any lower minimum that it reaches with its electrons kept, either over less than 0.2 eV or, if that minimum is no hop away, by a way no higher than its lowest hop. Values are for the settled form unless they say otherwise. H was searched throughout one sphere, of radius 3.5 Å about an O, so its forms lie at different places. At +1 it's a hydroxyl. At −1 it was searched as H⁻ on metal, and separately as a hydroxyl beside two electrons that metals trap within 4.2 Å of the H, and a level takes the lower of those in each method unless it says otherwise. That second search mostly began by drawing two metals together as the O between them made way. It had no learned potential, hops or settling, so how fast its form arises is unknown, and charge 0 wasn't started from it. A hop moves an O or H by over 1.5 Å to another site, or changes what an H is bonded to. It keeps any trapped electrons at every minimum and saddle on its way, and in r²SCAN has a barrier back of at least 0.15 eV. Its barrier is r²SCAN's highest saddle over the start, with no zero-point energy or correction for images. Where it has several, those within 0.1 eV of that one were tested too, and some lower ones, as where its prefactor is large. Its rate adds the waiting time over any of them that lengthens the wait by a quarter or more in some method. An untested one may still be the slowest. A rate is along that one way, and counts no time in any minimum but the start. A hop's end may fall further. A single hop may be undone, so these aren't the activation energies of diffusion. Climbing-image nudged elastic bands (NEBs) ran towards the likeliest neighbouring minima. A saddle was sought at each hump, and any that converged was relaxed down both sides, until saddles, or NEBs with no hump, joined the two ends, or a few rounds had run. The lowest hops found are given, with each sort of end in turn. Rates are from harmonic transition-state theory with quantum modes and no thermal expansion, times Skodje and Truhlar's tunnelling factor for a parabolic barrier. A prefactor is one saddle's rate divided by exp(−barrier/kT), so it includes the zero-point energy, which the barrier leaves out. Every method's rate has r²SCAN's prefactor, in which any other mode within 15 cm⁻¹ of zero counts as 15. The modes are the whole cell's, at the lower cutoff. Structures and charges are r²SCAN's. In, Ga and Zn count as bonded to O within 2.65, 2.35 and 2.5 Å, and to H within 2.45, 2.2 and 2.25. A bond to O is broken or made if it passes that by 0.15 Å on both sides. Coordinates are in Å from the O, the vacant site, the H or the middle of two H.", "film's_making": "The film is modelled by 8 cubic, periodic and stoichiometric cells of 168 atoms, with no surface and no hydrogen of their own. A learned potential cooled each from a melt, at 10 K/ps from 1,900 to 700 K, at no pressure. r²SCAN relaxed the cells to zero pressure, though a cube keeps a shear stress of about 1 GPa, and aged them: it put a vacancy (neutral, and +2) or a proton at each O, or a hydride beside each metal atom, relaxed, undid that and relaxed again, and kept any form that was over 0.04 eV lower with no O–O or metal–metal bond. A wider search can still find lower ones. A sputtered or ALD film isn't made so, and its structure may differ.", "known_errors": "At 34 sites r²SCAN's search was repeated with twice the effort and another seed. Of their 50 lowest barriers, 37 stayed within 0.05 eV. The rest moved by a median of 24%, and three several-fold, mostly as the defect began in another form. At the full cutoff and with opposite finite differences, 12 hops' r²SCAN prefactors moved by 0.08 of a decade (root mean square; 20%), but the harmonic approximation itself wasn't tested. Converged again in cells eight times as large, in r²SCAN at the lower cutoff, 61 barriers moved by 0.10 eV (root mean square; 12% of their mean), and most where the defect rearranges the film widely. Nine more had saddles whose filled level lay over r²SCAN's conduction edge or within 0.3 eV of it, and at least four of those ionised. Even with their electrons kept at the defect, the nine fell by 25% on average (17% in HSE06 at those structures), and two by over 75%. At the same structures, 31 r²SCAN barriers differed in VASP by 0.05 eV (root mean square; 6%). Against the RPA at the same structures, 36 barriers of defects with H were on average 12% lower in r²SCAN, and 7 to 8% in HSE06 and DD-PBE0, while HISS's scattered by 12%. For 24 of bare vacancies, the root mean square difference was 5% in HSE06 and DD-PBE0, 10% in r²SCAN and 14% in HISS. ", "lab_check": "We found no measurement of single hops in a film, or of H⁻'s, so only H⁺'s long-range diffusion was tested. For H⁺ in crystalline In₂O₃, HSE06's diffusivity at 450 °C was 6 times the measured one, within our bar of 30 times, but its activation energy was 44% (0.21 eV) too high, which misses our bar of 25%. In amorphous InGaZnO₄, HSE06's diffusivity (a geometric mean of eight cells) was off from four measured ones by a factor of 12 (from the logarithms' root mean square), within the bar of 30, being about 12 times too low at 100 °C and 19 times too high at 400. Its activation energy was 54% (0.44 eV) over the slope through those four, which misses the bar of 25%, and the other methods' were 46 to 68% over. The search was widened after the first comparison, in which HSE06 had a factor of 14 and 61%. The four are from one study, by way of a later paper's figure, of films rich in H whose ratio we took to be 1:1:1, and don't lie on one line: deuterium's slope up to 200 °C is 0.89 eV, and H's from 300 °C is 1.29. In crystalline ZnO, where we set no bar as measured slopes disagree, HSE06's diffusivity at 300 °C was about 85 times two measured ones, which traps may lower. Models of films' anneals and transistors' drift that were built on like calculations have missed their tests against measurements.", "cell": {"atoms": "Ga48 Zn24 O96", "side_Å": 12.8, "film's_density_g/cm³": 5.08}, "site": "cell 4, site 160, an O that was chosen at random, apart from its cell's others", "charges": [{"charge": "+1", "start": {"hydrogen_is": "a hydroxyl", "hydrogen": [{"nearest_O_Å": 1.053, "next_O_Å": 1.44, "between_those_O_Å": 2.49, "nearest_O's_metals": "Ga at 1.85 Å (4 O), Ga at 1.87 Å (4 O)", "Bader_charge_e": 0.65}]}, "search": "31 relaxations at neighbouring places, 85 NEBs and 91 saddles", "hops": [{"hop": "the proton moves to another O", "saddles_on_the_way": 2, "at_the_highest": "a rearrangement on the way", "H_moves_Å": [0.47], "film's_change": {"furthest_move": "Ga by 1.48 Å", "move_over_0.5_Å": "1 Ga, 3 Zn and 3 O", "bonds_broken": "2 Ga–O and 3 Zn–O", "bonds_made": "1 Ga–O and 2 Zn–O"}, "saddle": {"its_unstable_mode_moves_most": "Ga", "hydrogen": [{"nearest_O_Å": 1.035, "next_O_Å": 1.51, "between_those_O_Å": 2.53, "nearest_O's_metals": "Ga at 1.85 Å (4 O), Ga at 1.88 Å (4 O)", "Bader_charge_e": 0.65}], "moving_O's_metals": "Ga at 1.84 Å (5 O), Ga at 1.84 Å (4 O)", "atoms_within_3.5_Å_of_the_moving_O_xyz": "O 0.00 0.00 0.00; Ga 0.58 1.40 -1.03; Ga 1.09 -0.39 1.43; Ga -1.34 -1.49 -1.53; O 2.61 -1.20 0.50; O 0.17 -1.61 2.44; O 2.34 1.01 -1.59; O -1.99 -2.27 -0.03; O -0.76 2.78 -1.10; O 0.07 1.13 -2.88; O 1.23 2.85 0.45; Zn -0.62 -2.86 1.24; O -2.43 -0.11 -2.06; O 0.10 -2.36 -2.17; O 1.93 0.88 2.50", "imaginary_wavenumber_cm⁻¹": 126}, "end": {"hydrogen_is": "a hydroxyl", "hydrogen": [{"nearest_O_Å": 1.029, "next_O_Å": 1.53, "between_those_O_Å": 2.56, "nearest_O's_metals": "Ga at 1.86 Å (4 O), Ga at 1.86 Å (4 O)", "Bader_charge_e": 0.66}]}, "end_over_the_start_eV": {"r²SCAN": 0.04, "HSE06": 0.0, "DD-PBE0": 0.01, "HISS": -0.03, "HSE06, relaxed": -0.01}, "barrier_eV": {"r²SCAN": 0.65, "HSE06": 0.68, "DD-PBE0": 0.71, "HISS": 0.72, "HSE06, relaxed": 0.65}, "barrier's_range_across_methods": {"eV": 0.08, "percent_of_their_mean": 11}, "zero-point_change_eV": -0.01, "rates": {"100 °C": {"prefactor_THz": 29.0, "log10_of_the_rate_per_second": {"r²SCAN": 4.6, "HSE06": 4.3, "DD-PBE0": 3.9, "HISS": 3.7, "HSE06, relaxed": 4.7}, "range_in_decades": 1.0, "H's_rate_over_D's": 0.9}, "250 °C": {"prefactor_THz": 32.0, "log10_of_the_rate_per_second": {"r²SCAN": 7.2, "HSE06": 7.0, "DD-PBE0": 6.7, "HISS": 6.6, "HSE06, relaxed": 7.3}, "range_in_decades": 0.7, "H's_rate_over_D's": 0.9}, "400 °C": {"prefactor_THz": 34.0, "log10_of_the_rate_per_second": {"r²SCAN": 8.6, "HSE06": 8.5, "DD-PBE0": 8.2, "HISS": 8.1, "HSE06, relaxed": 8.7}, "range_in_decades": 0.6, "H's_rate_over_D's": 0.9}}}, {"hop": "the proton moves to another O", "saddles_on_the_way": 3, "H_moves_Å": [3.05], "film's_change": {"furthest_move": "Ga by 1.40 Å", "move_over_0.5_Å": "2 Ga, 5 O and 3 Zn", "bonds_broken": "3 Ga–O and 3 Zn–O", "bonds_made": "2 Ga–O and 1 Zn–O"}, "saddle": {"its_unstable_mode_moves_most": "H", "hydrogen": [{"nearest_O_Å": 0.973, "next_O_Å": 2.13, "between_those_O_Å": 2.66, "nearest_O's_metals": "Ga at 1.87 Å (5 O), Ga at 1.88 Å (4 O)", "Bader_charge_e": 0.6}], "atoms_within_3.5_Å_of_the_moving_H_xyz": "H 0.00 0.00 0.00; O 0.19 -0.90 0.31; O 1.34 0.63 -1.52; Ga 0.85 -1.59 -1.29; Ga 1.38 -0.77 1.77; Zn 0.57 2.32 -1.05; O -2.48 0.17 -0.94; O -1.77 -0.73 2.16; O 0.77 0.74 2.70; O -0.46 -1.43 -2.52; O -1.27 2.72 -0.49; Ga -2.94 -0.70 0.70; Ga -1.14 0.83 2.88; O 3.04 -0.47 1.03; Ga -2.27 -1.40 -2.05; Ga -2.35 1.84 -1.68", "imaginary_wavenumber_cm⁻¹": 157}, "end": {"hydrogen_is": "a hydroxyl", "hydrogen": [{"nearest_O_Å": 0.992, "next_O_Å": 1.65, "between_those_O_Å": 2.64, "nearest_O's_metals": "Zn at 1.89 Å (4 O), Zn at 1.89 Å (4 O)", "Bader_charge_e": 0.62}]}, "end_over_the_start_eV": {"r²SCAN": -0.06, "HSE06": -0.15, "DD-PBE0": -0.2, "HISS": -0.32, "HSE06, relaxed": -0.17}, "barrier_eV": {"r²SCAN": 0.92, "HSE06": 0.94, "DD-PBE0": 0.96, "HISS": 0.94, "HSE06, relaxed": 0.93}, "barrier's_range_across_methods": {"eV": 0.04, "percent_of_their_mean": 4}, "zero-point_change_eV": 0.0, "rates": {"100 °C": {"prefactor_THz": 130.0, "log10_of_the_rate_per_second": {"r²SCAN": 1.7, "HSE06": 1.4, "DD-PBE0": 1.2, "HISS": 1.4, "HSE06, relaxed": 1.5}, "range_in_decades": 0.5, "H's_rate_over_D's": 0.7}, "250 °C": {"prefactor_THz": 200.0, "log10_of_the_rate_per_second": {"r²SCAN": 5.4, "HSE06": 5.2, "DD-PBE0": 5.1, "HISS": 5.2, "HSE06, relaxed": 5.3}, "range_in_decades": 0.4, "H's_rate_over_D's": 0.8}, "400 °C": {"prefactor_THz": 270.0, "log10_of_the_rate_per_second": {"r²SCAN": 7.5, "HSE06": 7.4, "DD-PBE0": 7.3, "HISS": 7.4, "HSE06, relaxed": 7.5}, "range_in_decades": 0.3, "H's_rate_over_D's": 0.8}}}, {"hop": "the proton moves to another O", "saddles_on_the_way": 4, "H_moves_Å": [1.49], "film's_change": {"furthest_move": "Ga by 1.44 Å", "move_over_0.5_Å": "1 Ga, 5 O and 4 Zn", "bonds_broken": "2 Ga–O and 4 Zn–O", "bonds_made": "1 Ga–O and 1 Zn–O"}, "saddle": {"its_unstable_mode_moves_most": "O", "hydrogen": [{"nearest_O_Å": 1.037, "next_O_Å": 1.64, "between_those_O_Å": 2.66, "nearest_O's_metals": "Ga at 1.85 Å (4 O), Ga at 1.85 Å (4 O)", "Bader_charge_e": 0.65}], "moving_O's_metals": "Ga at 1.78 Å (4 O), Zn at 1.87 Å (4 O)", "atoms_within_3.5_Å_of_the_moving_O_xyz": "O 0.00 0.00 0.00; H 0.77 1.20 -0.80; Ga 0.71 -1.34 -0.92; Zn -0.03 1.05 1.54; O 1.28 2.06 -1.09; O -1.04 -1.99 -1.67; O 1.64 -0.51 -2.21; O -1.81 1.20 -1.85; O -0.73 2.71 0.69; O 2.00 1.55 1.67; Ga -2.02 -0.56 -2.34; O 1.59 -2.80 -0.15; Zn -1.64 -2.78 0.52; O -0.10 0.35 3.28; Ga -1.88 2.72 -0.77", "imaginary_wavenumber_cm⁻¹": 114}, "end": {"hydrogen_is": "a hydroxyl", "hydrogen": [{"nearest_O_Å": 0.985, "next_O_Å": 1.99, "between_those_O_Å": 2.91, "nearest_O's_metals": "Ga at 1.86 Å (4 O), Zn at 1.97 Å (4 O)", "Bader_charge_e": 0.61}]}, "end_over_the_start_eV": {"r²SCAN": 0.5, "HSE06": 0.5, "DD-PBE0": 0.51, "HISS": 0.5, "HSE06, relaxed": 0.48}, "barrier_eV": {"r²SCAN": 0.98, "HSE06": 0.99, "DD-PBE0": 1.01, "HISS": 1.0, "HSE06, relaxed": 0.98}, "barrier's_range_across_methods": {"eV": 0.03, "percent_of_their_mean": 3}, "zero-point_change_eV": -0.03, "rates": {"100 °C": {"prefactor_THz": 260.0, "log10_of_the_rate_per_second": {"r²SCAN": 1.1, "HSE06": 1.1, "DD-PBE0": 0.7, "HISS": 0.9, "HSE06, relaxed": 1.2}, "range_in_decades": 0.4, "H's_rate_over_D's": 1.0}, "250 °C": {"prefactor_THz": 280.0, "log10_of_the_rate_per_second": {"r²SCAN": 5.0, "HSE06": 5.0, "DD-PBE0": 4.7, "HISS": 4.8, "HSE06, relaxed": 5.0}, "range_in_decades": 0.3, "H's_rate_over_D's": 1.0}, "400 °C": {"prefactor_THz": 300.0, "log10_of_the_rate_per_second": {"r²SCAN": 7.1, "HSE06": 7.1, "DD-PBE0": 6.9, "HISS": 7.0, "HSE06, relaxed": 7.1}, "range_in_decades": 0.2, "H's_rate_over_D's": 1.0}}}], "notes": ["It also shifts to and from a neighbouring place, over less than 0.2 eV and with too low a barrier back to count as a hop."]}, {"charge": "−1", "start": {"hydrogen_is": "H on metal", "hydrogen": [{"nearest_O_Å": 2.443, "its_metals": "Zn at 1.65 Å (3 O), Ga at 1.69 Å (4 O)", "Bader_charge_e": -0.43}]}, "search": "22 relaxations at neighbouring places, 18 NEBs and 22 saddles", "ionising": "It can give electrons to the conduction band, as it becomes a hydroxyl. In r²SCAN the lowest such way found has its top 2.46 eV over the start. That is only an upper bound, and has no rate, since the band lies well over its true edge at this k-point.", "hops": [{"hop": "H moves among the metals", "saddles_on_the_way": 1, "H_moves_Å": [1.91], "film's_change": {"furthest_move": "O by 1.40 Å", "move_over_0.5_Å": "4 O and 1 Zn", "bonds_broken": "2 Ga–O and 3 Zn–O", "bonds_made": "4 Zn–O"}, "saddle": {"its_unstable_mode_moves_most": "H", "hydrogen": [{"nearest_O_Å": 2.458, "its_metals": "Zn at 1.63 Å (4 O), Ga at 2.11 Å (5 O)", "Bader_charge_e": -0.44}], "atoms_within_3.5_Å_of_the_moving_H_xyz": "H 0.00 0.00 0.00; Zn -0.13 1.46 0.70; Ga -1.54 -1.17 0.86; O -1.32 0.49 2.02; O -1.10 -2.18 -0.60; O 1.82 -1.79 0.47; O -1.51 2.17 -0.56; O 2.27 1.37 0.56; Ga 2.68 -0.35 1.22; O 1.02 -1.24 -2.55; Zn -0.99 -1.57 -2.41; O -0.35 -1.90 2.35; O 0.88 1.65 -2.43; Ga -1.04 1.76 -2.28; O -3.16 -0.16 -0.13; Zn 0.14 -0.13 3.19; Ga 2.26 2.00 -1.14; Ga 2.01 -2.17 -1.34; O -1.68 0.19 -3.00", "imaginary_wavenumber_cm⁻¹": 125}, "end": {"hydrogen_is": "H on metal", "hydrogen": [{"nearest_O_Å": 2.475, "its_metals": "Ga at 1.57 Å (4 O), Zn at 2.21 Å (4 O)", "Bader_charge_e": -0.42}]}, "end_over_the_start_eV": {"r²SCAN": 0.32, "HSE06": 0.29, "DD-PBE0": 0.25, "HISS": 0.13, "HSE06, relaxed": 0.3}, "barrier_eV": {"r²SCAN": 0.74, "HSE06": 0.72, "DD-PBE0": 0.71, "HISS": 0.69, "HSE06, relaxed": 0.72}, "barrier's_range_across_methods": {"eV": 0.05, "percent_of_their_mean": 7}, "zero-point_change_eV": -0.04, "rates": {"100 °C": {"prefactor_THz": 25.0, "log10_of_the_rate_per_second": {"r²SCAN": 3.4, "HSE06": 3.6, "DD-PBE0": 3.8, "HISS": 4.1, "HSE06, relaxed": 3.6}, "range_in_decades": 0.6, "H's_rate_over_D's": 1.3}, "250 °C": {"prefactor_THz": 21.0, "log10_of_the_rate_per_second": {"r²SCAN": 6.2, "HSE06": 6.4, "DD-PBE0": 6.5, "HISS": 6.7, "HSE06, relaxed": 6.4}, "range_in_decades": 0.5, "H's_rate_over_D's": 1.2}, "400 °C": {"prefactor_THz": 20.0, "log10_of_the_rate_per_second": {"r²SCAN": 7.8, "HSE06": 7.9, "DD-PBE0": 8.0, "HISS": 8.1, "HSE06, relaxed": 7.9}, "range_in_decades": 0.4, "H's_rate_over_D's": 1.1}}}, {"hop": "H moves among the metals", "saddles_on_the_way": 1, "H_moves_Å": [2.62], "film's_change": {"furthest_move": "O by 1.40 Å", "move_over_0.5_Å": "3 O and 2 Zn", "bonds_broken": "1 Ga–O and 2 Zn–O", "bonds_made": "4 Zn–O"}, "saddle": {"its_unstable_mode_moves_most": "H", "hydrogen": [{"nearest_O_Å": 2.299, "its_metals": "Zn at 1.60 Å (3 O), Ga at 1.74 Å (4 O), Zn at 2.24 Å (4 O)", "Bader_charge_e": -0.46}], "atoms_within_3.5_Å_of_the_moving_H_xyz": "H 0.00 0.00 0.00; Zn -0.95 -0.69 1.08; Ga 1.53 -0.51 -0.66; Zn 0.59 1.95 0.91; O 1.70 1.36 -0.74; O 0.22 -0.86 -2.17; O -2.31 -0.65 -0.33; O 0.01 0.56 2.37; O 1.98 -1.21 1.00; Ga -1.68 -0.83 -2.04; O -0.75 2.34 -1.96; Zn 1.75 -0.27 2.74; Ga 1.13 1.96 -2.46; O -1.76 -2.09 2.15; O -0.84 3.29 0.84", "imaginary_wavenumber_cm⁻¹": 91}, "end": {"hydrogen_is": "H on metal", "hydrogen": [{"nearest_O_Å": 2.376, "its_metals": "Zn at 1.63 Å (4 O), Zn at 1.73 Å (4 O)", "Bader_charge_e": -0.44}]}, "end_over_the_start_eV": {"r²SCAN": 0.35, "HSE06": 0.29, "DD-PBE0": 0.2, "HISS": 0.09, "HSE06, relaxed": 0.29}, "barrier_eV": {"r²SCAN": 0.74, "HSE06": 0.72, "DD-PBE0": 0.71, "HISS": 0.72, "HSE06, relaxed": 0.73}, "barrier's_range_across_methods": {"eV": 0.04, "percent_of_their_mean": 5}, "zero-point_change_eV": -0.01, "rates": {"100 °C": {"prefactor_THz": 6.9, "log10_of_the_rate_per_second": {"r²SCAN": 2.8, "HSE06": 3.1, "DD-PBE0": 3.3, "HISS": 3.1, "HSE06, relaxed": 3.0}, "range_in_decades": 0.5, "H's_rate_over_D's": 1.0}, "250 °C": {"prefactor_THz": 7.5, "log10_of_the_rate_per_second": {"r²SCAN": 5.7, "HSE06": 6.0, "DD-PBE0": 6.1, "HISS": 5.9, "HSE06, relaxed": 5.8}, "range_in_decades": 0.4, "H's_rate_over_D's": 1.0}, "400 °C": {"prefactor_THz": 7.9, "log10_of_the_rate_per_second": {"r²SCAN": 7.3, "HSE06": 7.5, "DD-PBE0": 7.6, "HISS": 7.5, "HSE06, relaxed": 7.4}, "range_in_decades": 0.3, "H's_rate_over_D's": 1.0}}}]}], "note_on_the_runs": "A run of rough relaxations has up to four, with the time of all and the steps of the longest.", "run_times": ["rough r²SCAN relaxations of a search, in our DFT code, 16 runs (169 atoms): 139 to 1,894 s each on 4 vCPUs (AMD EPYC, Intel Xeon).", "rough r²SCAN bands, with their saddles and descents, in our DFT code, 65 runs (169 atoms): 185 to 6,743 s each on 4 vCPUs (AMD EPYC, Intel Xeon).", "rough r²SCAN bands, with their saddles and descents, in our DFT code, 23 runs (169 atoms): 275 to 5,124 s each on 8 vCPUs (AMD EPYC, Intel Xeon).", "rough r²SCAN bands, with their saddles and descents, in our DFT code, 15 runs (169 atoms): 10 to 58 s each on one H100.", "r²SCAN saddle search and single point, in our DFT code, 6 runs (169 atoms): 13 to 32 s each on one H100.", "single points in HSE06, DD-PBE0, HISS, with the search for lower states, in our DFT code, 10 runs (169 atoms): 37 to 62 s each on one H100.", "HSE06 saddle search and single point, in our DFT code, 5 runs (169 atoms): 26 to 40 s each on one H100.", "r²SCAN relaxation and single point, in our DFT code, 5 runs (169 atoms): 12 to 22 s each on one H100.", "HSE06 relaxation and single point, in our DFT code, 5 runs (169 atoms): 21 to 44 s each on one H100.", "the whole cell's rough r²SCAN force constants, by finite differences, in our DFT code, 7 runs (169 atoms): 161 to 215 s each on one H100.", "single points in r²SCAN, HSE06, DD-PBE0, HISS, with the search for lower states, in our DFT code, 3 runs (169 atoms): 39 to 55 s each on one H100."]}